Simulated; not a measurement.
{"formula": "C22H10O4", "space_group": "P-1", "property": "effective masses", "method": {"name": "r²SCAN+rVV10 without spin–orbit coupling or phonons, as the bare bands' conductivity masses, averaged over each edge's carriers at 300 K", "program": "The DFT code and BoltzTraP2 26.3.1"}, "notes": ["A carrier's mass is the harmonic mean over directions.", "The distance to the next band is the least at one k-point, among the states within 0.1 eV of the edge.", "A density-of-states mass gives the effective density of states at 300 K, and can lie under the conductivity mass where a band isn't parabolic.", "Coordinates of k are in the reciprocal axes of the conventional cell."], "caution": "Some of these results are doubtful; see the notes after them.", "structure": {"cell": {"a": 4.65, "b": 7.144, "c": 11.055, "alpha": 100.52, "beta": 92.69, "gamma": 97.47}, "sites": [["C", "2i", 0.0052, 0.2443, 0.0484], ["C", "2i", 0.0353, 0.7732, 0.8222], ["C", "2i", 0.1062, 0.3202, 0.3964], ["C", "2i", 0.1196, 0.8119, 0.5795], ["C", "2i", 0.1503, 0.3404, 0.2753], ["C", "2i", 0.2637, 0.9041, 0.797], ["C", "2i", 0.2624, 0.3752, 0.0244], ["C", "2i", 0.3042, 0.9243, 0.6762], ["C", "2i", 0.3177, 0.3865, 0.9033], ["C", "2i", 0.3931, 0.4813, 0.2523], ["C", "2i", 0.4461, 0.4899, 0.1218], ["H", "2i", 0.1518, 0.8263, 0.4849], ["H", "2i", 0.1752, 0.2989, 0.828], ["H", "2i", 0.2519, 0.4066, 0.4709], ["H", "2i", 0.4084, 0.9884, 0.8727], ["H", "2i", 0.4799, 0.0283, 0.6576], ["O", "2i", 0.1655, 0.8436, 0.0369], ["O", "2i", 0.4525, 0.4117, 0.6636]], "relaxed_in": "r²SCAN+rVV10", "starting_structure": "a measured one from the Crystallography Open Database"}, "values": {"electron_mass_mₑ": 1.9, "electron_masses_by_direction_mₑ": {"at 24° from [110]": 0.99, "at 18° from [1−1−1]": 2.6, "at 13° from [1−11]": 5.8}, "electron_density_of_states_mass_mₑ": 2.1, "effective_density_of_conduction_states_at_300_K_per_cm3": 7.4e+19, "conduction_bottom_at": "zone-boundary point k = (0.5, −0.5, 0)", "distance_to_the_next_conduction_band_eV": 0.76, "hole_mass_mₑ": 11, "hole_masses_by_direction_mₑ": {"at 15° from a": 6.3, "at 16° from the normal to the ab plane": 11, "at 5° from the normal to the ac plane": 36}, "hole_density_of_states_mass_mₑ": 8.8, "effective_density_of_valence_states_at_300_K_per_cm3": 6.6e+20, "valence_top_at": "zone-boundary point k = (0.5, 0, 0)", "distance_to_the_next_valence_band_eV": 0.03}, "ground_state": {"method": "r²SCAN+rVV10", "program": "dft", "energy_above_hull_meV_per_atom": 242, "magnetic_order": "none"}, "notes_on_the_results": {"notes": ["The valence band comes within 0.02 eV of its top at the zone-boundary point k = (0.5, −0.5, 0) too.", "The remaining notes are on the crystal's structure and ground state.", "In our tests on crystals of molecules, so narrow a gap in r²SCAN+rVV10 was typically 25 to 40% narrower than HSE06's, which may itself be too narrow."], "on_the_method": {"known_error": "We have no test on crystals of molecules or on bands as narrow as its holes', whose masses depend strongly on the functional, and whose real carriers often hop as small polarons."}}, "run_times": {"this_property": ["r²SCAN+rVV10 single point with band energies, 5 runs (36 atoms, 30 k-points): from 12 s (bands at 82 k-points) to 17 s (bands at 320 k-points) on 16 vCPUs, summing to 73 s.", "BoltzTraP2, band interpolation and Boltzmann transport (36 atoms, 8 bands, 597 irreducible k-points): 8 s on 4 vCPUs (AMD EPYC).", "Together these used 20 vCPU-minutes."]}}